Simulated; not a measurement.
{"formula": "Tl2SrSnCl6", "space_group": "R3", "property": "band gap", "method": {"name": "HSE06, without phonons or spin–orbit coupling, but for the values that name the coupling", "program": "dft", "known_error": "In our tests on 150 semiconductors to which it gave 1 to 4 eV, HSE06 missed the measured gap by 0.3 eV on average, and was up to about 1 eV too narrow in ionic ones."}, "notes": ["The change that spin–orbit coupling makes to the gap is from HSE06 made self-consistent with it.", "In our tests on five halides of Tl or Pb, HSE06's gap with the coupling was 0.4 to 1.0 eV narrower than the measured one.", "Coordinates of k are in the reciprocal axes of the conventional cell."], "caution": "The crystal's structure or ground state is in some doubt; see the notes after the results.", "structure": {"cell": {"a": 7.859, "c": 17.593}, "sites": [["Tl", "3a", 0, 0, 0], ["Tl", "3a", 0, 0, 0.5004], ["Sr", "3a", 0, 0, 0.2378], ["Sn", "3a", 0, 0, 0.7377], ["Cl", "9b", 0.0777, 0.3748, 0.7984], ["Cl", "9b", 0.0918, 0.7234, 0.307]], "relaxed_in": "r²SCAN+rVV10", "starting_structure": "a calculated one from the Alexandria database"}, "values": {"band_gap_eV": 4.0, "gap_type": "direct", "valence_top_at": "zone-boundary point k = (0, 0, 1.5)", "conduction_bottom_at": "zone-boundary point k = (0, 0, 1.5)", "least_direct_gap_eV": 4.0, "band_gap_with_spin_orbit_eV": 3.86, "least_direct_gap_with_spin_orbit_eV": 3.86}, "ground_state": {"method": "r²SCAN+rVV10", "program": "dft", "energy_above_hull_meV_per_atom": 69, "band_gap_eV": 3.4, "band_gap_with_spin_orbit_eV": 3.25, "magnetic_order": "none"}, "notes_on_the_results": {"notes": ["The remaining notes are on the crystal's structure and ground state.", "The crystal's relaxation moved far from the starting structure."]}, "run_times": {"this_property": ["HSE06 single point with band energies, 2 runs (10 atoms): 15 s (16 k-points, bands at 2 k-points) and 25 s (3×3×3 k-mesh, bands at 4 k-points) on 16 vCPUs (Intel Xeon).", "HSE06+SOC single point with band energies (10 atoms, 16 k-points, bands at 2 k-points): 3.9 min on 16 vCPUs (Intel Xeon).", "Together these used 73 vCPU-minutes."]}}